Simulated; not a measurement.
{"formula": "Zr2TiN3", "space_group": "Immm", "property": "orbital make-up of the electronic states", "method": {"name": "r²SCAN, with Löwdin's projections of the states", "program": "our DFT code", "known_error": "In our tests on 61 crystals, our DFT code and VASP agreed within 0.05 eV on a centre and 1 point on a share nine times in ten, but another choice of orbitals often changes a share by 10 to 60% of itself, and typically moves a centre by 0.1 eV, or by 0.3 for an early metal's d and 0.7 for a metal's p."}, "notes": ["Our DFT code projects the states on free atoms' orbitals, made orthogonal by Löwdin's method, and our own script averages over energy, so counts and shares are approximate.", "A shell's centre is the mean energy of the middle 80% of its filled states, over all its element's atoms, and its marks are the means around their 10% and 90% points. Its count includes its share of the bonds, so a formally empty shell has one too.", "What a shell has below the lowest energy that is counted, as in the 2s bands of N, O and F, is left out, so its count can be short.", "Energies are from the Fermi level, and states are counted down to −12 eV. A shell may have gaps between its marks, so its centre is a mean and needn't be a level. Weight in a distant band can pull a mark far out, and the centre too.", "Densities of states are of both spins, and are converged to about 5%, except beside narrow peaks and in dips. Those at the Fermi level are averaged over about 0.1 eV, so beside a steep edge they take in its tail.", "The rest of the states lies in shells that aren't named, such as most elements' outer s, or in no orbital, as between the atoms. Most metals' empty p shells aren't projected on, so their neighbours' counts and shares take in part of that weight."], "values": {"filled_shells": {"Zr 4d": {"electrons_per_atom": 2.4, "centre_eV": -4.48, "lower_mark_eV": -6.9, "upper_mark_eV": -0.6}, "Ti 3d": {"electrons_per_atom": 2.5, "centre_eV": -3.41, "lower_mark_eV": -6.2, "upper_mark_eV": -0.3}, "N 2p": {"electrons_per_atom": 4.2, "centre_eV": -5.3, "lower_mark_eV": -6.8, "upper_mark_eV": -3.6}}, "states_at_the_fermi_level_per_eV_per_atom": 0.38, "mean_states_per_eV_per_atom_in_ranges_from_the_fermi_level": {"−1.5 to 0 eV": 0.25, "−0.3 to 0 eV": 0.36, "0 to 0.3 eV": 0.43, "0 to 1.5 eV": 0.54}, "shares_at_the_fermi_level_percent": {"Ti 3d": 47, "Zr 4d": 36, "N 2p": 14, "the rest": 3}, "states_at_the_fermi_level_per_eV_per_atom_of_its_element": {"Zr 4d": 0.41, "Ti 3d": 1.06, "N 2p": 0.11}}, "structure": {"cell": {"a": 3.17, "b": 4.494, "c": 9.503}, "sites": [["Zr", "4i", 0, 0, 0.3354], ["Ti", "2a", 0, 0, 0], ["N", "2d", 0.5, 0, 0.5], ["N", "4j", 0.5, 0, 0.1604]], "relaxed_in": "r²SCAN", "starting_structure": "a calculated one from the Alexandria database"}, "ground_state": {"method": "r²SCAN", "program": "our DFT code", "energy_above_hull_meV_per_atom": 63, "magnetic_order": "none"}, "notes_on_the_results": {"notes": ["Within 1.5 eV of the Fermi level the density of states, per eV and atom and averaged over about 0.1 eV, is highest (0.68) at the upper end of that range. Within 1.5 eV of the Fermi level it is lowest (0.15) at the lower end of that range."]}, "run_times": {"this_property": ["Our DFT code, r²SCAN single point with density of states (6 atoms, 12×12×12 k-mesh, 22×22×22 k-mesh for the density of states): 25 s on 16 vCPUs (AMD EPYC)."]}}